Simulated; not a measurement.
{"formula": "KBe2B2O4(BO3)", "space_group": "Pmn2_1", "property": "effective masses", "method": {"name": "r²SCAN without spin–orbit coupling or phonons, as the bare bands' conductivity masses, averaged over each edge's carriers at 300 K", "program": "The DFT code and BoltzTraP2 26.3.1", "known_error": "We have no test on bands as narrow as its holes', whose masses depend strongly on the functional, and whose real carriers often hop as small polarons, while in our tests the electrons' masses of 12 semiconductors were 8% off HSE06's."}, "notes": ["A carrier's mass is the harmonic mean over directions.", "The distance to the next band is the least at one k-point, among the states within 0.1 eV of the edge.", "A density-of-states mass gives the effective density of states at 300 K, and can lie under the conductivity mass where a band isn't parabolic.", "Values are capped at 50 mₑ. A heavier mass is only rough, and the interpolation's noise can make it far too light.", "Coordinates of k are in the reciprocal axes of the conventional cell.", "The remaining notes are on the crystal's structure and ground state.", "A real form can lie above another if it is made at high pressure or temperature. DFT can also misrank two forms, as r²SCAN puts rutile above anatase, and hcp Co above bcc.", "The gap in r²SCAN is typically 20 to 30% too narrow, by our tests."], "values": {"electron_mass_mₑ": 0.66, "electron_masses_by_direction_mₑ": {"along c": 0.53, "along a": 0.69, "along b": 0.83}, "electron_density_of_states_mass_mₑ": 0.66, "effective_density_of_conduction_states_at_300_K_per_cm3": 1.3e+19, "conduction_bottom_at": "Γ", "distance_to_the_next_conduction_band_eV": 0.1, "hole_mass_mₑ": 29, "hole_masses_by_direction_mₑ": {"along a": 9.8, "along c": "over 50", "along b": "over 50"}, "hole_density_of_states_mass_mₑ": 25, "effective_density_of_valence_states_at_300_K_per_cm3": 3.1e+21, "valence_top_at": "zone-boundary point k = (0.5, 0.5, 0)", "distance_to_the_next_valence_band_eV": 0.0}, "structure": {"cell": {"a": 7.633, "b": 17.46, "c": 4.373}, "sites": [["K", "2a", 0, 0.135, 0], ["K", "2a", 0, 0.6453, 0.3925], ["Be", "4b", 0.1759, 0.4628, 0.2904], ["Be", "4b", 0.189, 0.9582, 0.9834], ["B", "2a", 0, 0.4908, 0.7978], ["B", "2a", 0, 0.9794, 0.4867], ["B", "4b", 0.1601, 0.8146, 0.0487], ["B", "4b", 0.1657, 0.3069, 0.3948], ["O", "2a", 0, 0.2751, 0.4345], ["O", "2a", 0, 0.492, 0.1102], ["O", "2a", 0, 0.8296, 0.1914], ["O", "2a", 0, 0.9726, 0.8], ["O", "4b", 0.1556, 0.4921, 0.6429], ["O", "4b", 0.1575, 0.9859, 0.3358], ["O", "4b", 0.1954, 0.7378, 0.001], ["O", "4b", 0.2054, 0.3739, 0.272], ["O", "4b", 0.236, 0.1276, 0.467]], "relaxed_in": "r²SCAN", "starting_structure": "a measured one from the Crystallography Open Database"}, "ground_state": {"method": "r²SCAN", "program": "dft", "energy_above_hull_meV_per_atom": 23, "magnetic_order": "none"}, "notes_on_the_results": {"notes": ["Holes, whose edge lies at the zone-boundary point k = (0.5, 0.5, 0): 9.85 mₑ along a, 930 along c and 940 along b, with a harmonic mean of 28.9. Their density-of-states mass, with all bands and valleys, is 24.8 mₑ. Two bands meet at the edge, to within 5 meV.", "The remaining notes are on the crystal's structure and ground state.", "Another structure of this formula, a measured one (COD 4102582) in space group C2/c, lies 14 meV per atom below the crystal."]}, "run_times": {"this_property": ["r²SCAN single point with band energies, 6 runs (52 atoms, 16 k-points): from 21 s (bands at 27 k-points) to 3.1 min (bands at 320 k-points) on 16 vCPUs (AMD EPYC), summing to 8.0 min.", "r²SCAN single point with band energies (52 atoms, 16 k-points, bands at 1 k-point): 28 s on 4 vCPUs (AMD EPYC).", "BoltzTraP2, band interpolation and Boltzmann transport (52 atoms, 11 bands, 239 irreducible k-points): 10 s on 4 vCPUs (AMD EPYC).", "Together these used 2.2 vCPU-hours."]}}